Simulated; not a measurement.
{"formula": "BaNbSbO6", "space_group": "P-31c", "property": "point defect", "of": {"defect": "Eu on Ba's site"}, "method": {"name": "HSE06 supercell at one k-point, with the atoms held where r²SCAN left them after a search in PBEsol, and corrected for its size", "program": "VASP 6.6.1, with our DFT code for the band gap and the permittivities, and pydefect 0.10.1 for the correction", "known_error": "Levels of a 4f shell weren't checked against measurement, but in r²SCAN Eu's lay 1.1 and 2.9 eV nearer the valence band, in two crystals, than an empirical model of spectra puts them."}, "notes": ["Charges from +3 to −1 were calculated, in a supercell of 72 atoms whose images lie 10.7 Å apart. There, at one mean-value k-point, away from Γ, VASP relaxed 16 defect structures with PBEsol, and then, with r²SCAN, the best at each charge that the defect held. A relaxation stops, often at its first step in the second functional, once it is predicted to gain under 4 meV more in the first or 8 meV in the second, and that gain is counted. One that runs out of steps may have up to 50 meV left. The size correction (after Kumagai and Oba) uses a static permittivity of 12.2 to 15.5 by axis.", "Where Eu has a partly filled d or f shell, its levels are less sure, since its structures and spins come from semilocal functionals, and a hybrid too can misplace such a shell. Spin–orbit coupling is left out, though it is strong in the f shell of Eu.", "Each charge's spin was set by Hund's rule. Only the nearest neighbours are listed, so longer bonds may be left out.", "In such a compound of Nb, HSE06's gap may be too wide as well as too narrow, and the levels' depths err with it.", "The remaining notes are on the crystal's structure and ground state.", "In a wide-gap oxide of Ti, V, Nb, Ta, Mo or W, the gap in r²SCAN is typically 0 to 15% below the measured edge of absorption, by our tests."], "values": {"host_band_gap_eV": 4.21, "stable_charges": [1, 0], "transition_levels": [{"charges": "+1/0", "above_valence_band_eV": 2.67, "below_conduction_band_eV": 1.54}]}, "structure": {"cell": {"a": 5.368, "c": 11.401}, "sites": [["Ba", "2b", 0, 0, 0], ["Nb", "2c", "1/3", "2/3", 0.25], ["Sb", "2d", "2/3", "1/3", 0.25], ["O", "12i", 0.0012, 0.393, 0.6523]], "relaxed_in": "r²SCAN", "starting_structure": "a calculated one from the Alexandria database"}, "ground_state": {"method": "r²SCAN", "program": "our DFT code", "energy_above_hull_meV_per_atom": 47, "magnetic_order": "none"}, "notes_on_the_results": {"notes": ["VASP then ran HSE06 on two of the defect's structures and on the perfect cell, with the atoms held. Those are the states that were stable in r²SCAN or might become so, with any other spin that lay lowest in PBEsol but that neither of the two could hold, and the hybrid hasn't tested any other charge. The valence-band top is the perfect cell's highest level, moved by r²SCAN's step from its k-point to the true top, and the gap of 4.2 eV is HSE06's by our DFT code. These values leave out spin–orbit coupling, which hardly changes the ground state's gap.", "As the Fermi level rises through the gap, the defect's charge goes from +1 to 0. (+1/0) lies 2.67 eV above the valence-band top and 1.54 eV below the conduction-band bottom. No negative state was found to be stable in the gap.", "Counting from the valence-band top, the study from r²SCAN's energies, in the same gap, has (+1/0) at 2.53 eV.", "At a charge of +1, with six unpaired electrons and 99% of the atoms' spin on one Eu, it has 6 O at 2.54 Å, where Ba had 6 O at 2.73 Å. At a charge of 0, with seven unpaired electrons and 99% of the atoms' spin on one Eu, it has 6 O at 2.57 to 2.64 Å, where Ba had 6 O at 2.73 Å."]}, "run_times": {"this_property": ["Our DFT code, r²SCAN single point (18 atoms, 48 k-points): 11 s on 4 vCPUs (AMD EPYC).", "Our DFT code, HSE06 single point (18 atoms, 32 k-points): 29 s on 16 vCPUs (AMD EPYC).", "Our DFT code, r²SCAN single point with band energies (18 atoms, 75 k-points, bands at 4 k-points): 9 s on 4 vCPUs (AMD EPYC).", "Our DFT code, r²SCAN DFPT Γ-point phonons, permittivity and Born charges with their ground state (18 atoms, 48 k-points, further k-points of its own for the field's response): 33 s on 16 vCPUs (AMD EPYC).", "pydefect, finite-size charge corrections, 18 runs: 2 to 3 s each on 4 vCPUs, summing to 42 s.", "Its runs, timed or not, include those on the perfect crystal, and the semilocal search for the defect's structures."]}}